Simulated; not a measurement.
{"property": "hyperfine couplings of a paramagnetic defect, as ESR and ENDOR would see them", "host": "wurtzite ZnO", "formula": "ZnO", "defect": "N on a site of O", "symbol": "N_O", "charge": 2, "spin_S": "1/2", "method": "Every coupling is calculated by DFT, and not measured, in the plane-wave PAW program VASP 6.6.1 (a patched build), with the tensors as in Szász, Hornos, Marsman and Gali (Phys. Rev. B 88, 075202). Each is under its method's name: the screened hybrid HSE06; DD-PBE0, an unscreened hybrid with a share of 1/ε∞ = 0.229 of exact exchange (with ε∞ from r²SCAN in our DFT code); the meta-GGA r²SCAN; or the GGA PBEsol. With less exact exchange a trapped carrier tends to spread further. The cell has 140 sites, on r²SCAN's lattice from our DFT code, with one mean-value k-point, a cutoff of 400 eV and the PAW files N, O and Zn_GW. The starting structure and the spin came from an earlier search over sites, shapes and spins, in r²SCAN and HSE06 in our DFT code. HSE06 relaxed it at that spin, aiming at forces under 0.05 eV/Å. Each method was then made self-consistent at that one structure and spin, from HSE06's orbitals. To show the one k-point's error, which is probably smaller in the hybrids, PBEsol was also run on a 2×2×2 Monkhorst–Pack mesh. The contact term includes VASP's perturbative term for the core's polarisation at N and O, which VASP finds with a GGA's potential in every method. It leaves out the frozen core's polarisation at Zn. The calculation is scalar-relativistic, with no spin–orbit coupling, and so has no g shift and no orbital term. It has no vibrations either. Nuclear spins, moments and abundances are from EasySpin's table, after Stone (IAEA INDC(NDS)-0658 and 0650). For Zn the quadrupole moment is from Stone's later table (INDC(NDS)-0833).", "lab_check": "For nuclei other than transition-metal guests' own, the method passed its check against 73 measured couplings of 45 centres: HSE06's median error in a coupling's size was 7%, with 65 within 30%. DD-PBE0's was 7%, r²SCAN's 10% and PBEsol's 19%. HSE06's median error in 16 measured quadrupole couplings' sizes was 8%, and 58 of 71 centres had the point group of their source's model. Signs weren't checked, and many of the measured values were read from abstracts or from others' tables. Another 8 measured centres have no finished calculation.", "known_error": "In tests in HSE06 on a few centres, the largest coupling of the atom with the most spin changed by up to 7% in a cell twice as large (5 centres, in SiC, AlN, Si₃N₄ and HfO₂), by up to 3% with a higher cutoff and finer grids (9 centres), and by under 1% when relaxed further (10). In the first two of those tests, weaker couplings changed by up to 11% and 6%. All of those were at the Γ point. For five more centres in smaller cells of InGaZnO₄, In₂O₃ and ZnO, three of them at a mean-value point, the higher cutoff and finer grids changed none by over 4%. In narrower gaps the spin reaches further, and the errors are larger: for Se⁺ in Si, in PBEsol, 512 sites on a mesh changed the nearest Si's coupling by about 20%, and a weaker one by over a factor of two. Each PAW file was tested on a few small radicals or free ions, against all-electron X2C in PySCF in the same functional, with the coupling's operator by our own code. Each isotope below has VASP's error in a for the worst test with s-like spin, and for the worst with pure p or d spin, whose a comes from polarisation alone, where there was such a test. Those errors are percentages of the all-electron HSE06 value, and a positive one lies on the side away from zero. With p or d spin, much of r²SCAN's and PBEsol's difference from HSE06 in a is this error in the core's treatment, so b and the atoms' spins compare the functionals more fairly. The field gradients weren't tested in that way. Quadrupole couplings of B, Zn, Ga, Ge and In may be somewhat off. Searching 61 defects again, with three times the random moves, found a lower state at 7 of their 183 stable charges (4%).", "definitions": "Couplings are for H = S·A·I, with the state's whole spin S, and include the sign of the isotope's magnetic moment. The isotropic part a is the contact term. The axial part b is half of the dipolar principal value of largest size, so an axial tensor has a + 2b along its axis and a − b across it. At g = 2, 28.0 MHz splits a line by 1 mT. Vzz is the electric field gradient's principal value of largest size, and η is |Vxx − Vyy|/|Vzz|. In the methods other than HSE06, b and Vzz are from the principal values whose axes lie nearest to HSE06's. An atom's spin is the net spin, in electrons, of all the space that is nearer to it than to any other atom, so a vacancy's is shared among its neighbours. The parts by angular momentum are those within its PAW sphere, which misses much of a diffuse orbital and can take in some of a neighbour's. Places are in Å from the defect's middle. They and the axes are in the Cartesian frame of the primitive cell below. A small v is a vacancy.", "notes": ["In the search this charge was never the lowest, at any Fermi level in the gap, so it would be seen only out of equilibrium, as after light or irradiation."], "structure_in_HSE06": {"in_words": "One N lies 0.92 Å from a 4-fold site of O, with 1 O at 1.36 Å and 3 Zn at 1.93 to 2.13 Å. Of the host's other atoms, these have drawn apart: Zn–O from 1.97 to 2.92 Å and O–Zn from 1.97 to 2.91 Å.", "atoms_as_element_x_y_z_spin": ["N 0.00 0.00 0.00 0.51", "O 0.00 -0.68 1.18 0.35", "Zn 0.00 -1.64 -1.02 0.00", "Zn 1.61 1.38 -0.04 0.04", "Zn -1.62 1.38 -0.04 0.04", "Zn 0.00 0.76 2.57 0.00"]}, "spin_on_all_atoms_by_element": {"HSE06": {"N": 0.51, "O": 0.41, "Zn": 0.08}, "DD-PBE0": {"N": 0.51, "O": 0.41, "Zn": 0.09}, "r²SCAN": {"N": 0.49, "O": 0.41, "Zn": 0.1}, "PBEsol": {"N": 0.45, "O": 0.43, "Zn": 0.12}, "PBEsol on the mesh": {"N": 0.45, "O": 0.43, "Zn": 0.12}}, "isotopes": {"¹⁴N": {"I": "1", "γ/2π_MHz/T": 3.078, "Q_barn": 0.02044, "natural_abundance_percent": 99.632, "tests_on_radicals": {"with s-like spin": {"all_electron_a_in_HSE06_MHz": 127, "VASP's_error_percent": {"HSE06": 2, "r²SCAN": 13, "PBEsol": 5}}, "with pure p spin": {"all_electron_a_in_HSE06_MHz": 26.2, "VASP's_error_percent": {"HSE06": 6, "r²SCAN": 67, "PBEsol": 22}}, "VASP's_error_in_b_in_HSE06_percent": 3}}, "¹⁷O": {"I": "5/2", "γ/2π_MHz/T": -5.774, "Q_barn": -0.0256, "natural_abundance_percent": 0.038, "tests_on_radicals": {"with s-like spin": {"all_electron_a_in_HSE06_MHz": -275, "VASP's_error_percent": {"HSE06": 3, "r²SCAN": 15, "PBEsol": 6}}, "with pure p spin": {"all_electron_a_in_HSE06_MHz": -58.8, "VASP's_error_percent": {"HSE06": 5, "r²SCAN": 69, "PBEsol": 19}}, "VASP's_error_in_b_in_HSE06_percent": 2}}, "⁶⁷Zn": {"I": "5/2", "γ/2π_MHz/T": 2.669, "Q_barn": 0.122, "natural_abundance_percent": 4.1, "tests_on_radicals": {"with s-like spin": {"all_electron_a_in_HSE06_MHz": 577, "VASP's_error_percent": {"HSE06": -2, "r²SCAN": -1, "PBEsol": 0}}, "VASP's_error_in_b_in_HSE06_percent": 3}}}, "about_the_shells": "No symmetry was imposed on the runs. The approximate point group has those of the crystal's operations that keep the nearby atoms within 0.07 Å (0.2 Å in a flexible network, if its bonds match), and the main spins and their couplings within 15%, in HSE06 or on a mesh if one was run. Spins and tensors are averaged over it, since the supercell and its k-point often have less symmetry than the defect. Where they split like nuclei by more than that, the group found is too low. A shell is the nuclei of one element that lie about as far from the defect's middle and whose principal values match within about 5% of the largest, by symmetry or by chance. Its values are their mean, and its place, neighbours and axis are those of one of them. Only the defect's own atoms, those with the most spin and the most strongly coupled are given, and none that lies nearly as close to the defect's image in the next cell. The values are for one frozen structure, whose spin can be gathered on fewer atoms than ESR finds. A real centre that hops or tunnels between like distortions shows their average, and one on another of the host's sites may differ.", "approximate_point_group": "Cs", "shells": [{"nucleus": "¹⁴N", "count": 1, "role": "the defect's own and the one with the most spin in HSE06", "place_Å": "0.00 0.00 0.00", "neighbours": "1 O at 1.36 Å and 3 Zn at 1.93 to 2.13 Å", "spin_on_each_atom": {"HSE06": 0.51, "DD-PBE0": 0.506, "r²SCAN": 0.495, "PBEsol": 0.447, "PBEsol on the mesh": 0.448}, "spin_in_its_sphere_in_HSE06": {"s": 0.013, "p": 0.344}, "isotropic_a_MHz": {"HSE06": 19.9, "DD-PBE0": 19.0, "r²SCAN": 36.2, "PBEsol": 13.3, "PBEsol on the mesh": 13.3}, "core's_part_of_a_in_HSE06_MHz": -27.1, "axial_b_MHz": {"HSE06": 27.2, "DD-PBE0": 27.0, "r²SCAN": 26.8, "PBEsol": 23.2, "PBEsol on the mesh": 23.2}, "principal_values_in_HSE06_MHz": [74.2, -8.37, -6.22], "axis_of_b_in_HSE06": "1.00 0.00 0.00", "quadrupole_coupling_eQVzz/h_MHz": {"HSE06": -5.38, "DD-PBE0": -5.35, "r²SCAN": -5.23, "PBEsol": -4.71, "PBEsol on the mesh": -4.68}, "η_in_HSE06": 0.69}, {"nucleus": "¹⁷O", "count": 1, "place_Å": "0.00 -0.68 1.18", "from_the_nearest_atom_with_the_most_spin_Å": 1.36, "neighbours": "1 N at 1.36 Å and 1 Zn at 2.00 Å", "spin_on_each_atom": {"HSE06": 0.351, "DD-PBE0": 0.351, "r²SCAN": 0.333, "PBEsol": 0.333, "PBEsol on the mesh": 0.331}, "spin_in_its_sphere_in_HSE06": {"s": 0.007, "p": 0.29}, "isotropic_a_MHz": {"HSE06": -35.9, "DD-PBE0": -33.8, "r²SCAN": -50.3, "PBEsol": -15.6, "PBEsol on the mesh": -15.6}, "core's_part_of_a_in_HSE06_MHz": 51.1, "axial_b_MHz": {"HSE06": -61.2, "DD-PBE0": -60.9, "r²SCAN": -57.2, "PBEsol": -54.8, "PBEsol on the mesh": -54.6}, "principal_values_in_HSE06_MHz": [-158, 26.8, 23.8], "axis_of_b_in_HSE06": "1.00 0.00 0.00", "quadrupole_coupling_eQVzz/h_MHz": {"HSE06": -10.9, "DD-PBE0": -10.9, "r²SCAN": -11.0, "PBEsol": -10.4, "PBEsol on the mesh": -10.4}, "η_in_HSE06": 0.77}, {"nucleus": "⁶⁷Zn", "count": 2, "place_Å": "-1.62 1.38 -0.04", "from_the_nearest_atom_with_the_most_spin_Å": 2.13, "neighbours": "3 O at 1.95 to 1.96 Å and 1 N at 2.13 Å", "spin_on_each_atom": {"HSE06": 0.037, "DD-PBE0": 0.037, "r²SCAN": 0.04, "PBEsol": 0.046, "PBEsol on the mesh": 0.046}, "spin_in_its_sphere_in_HSE06": {"s": 0.006, "p": 0.016, "d": 0.013}, "isotropic_a_MHz": {"HSE06": 23.0, "DD-PBE0": 23.3, "r²SCAN": 20.9, "PBEsol": 29.0, "PBEsol on the mesh": 28.0}, "axial_b_MHz": {"HSE06": 4.58, "DD-PBE0": 4.64, "r²SCAN": 5.01, "PBEsol": 5.26, "PBEsol on the mesh": 5.25}, "principal_values_in_HSE06_MHz": [32.2, 18.9, 18.0], "axis_of_b_in_HSE06": "-0.69 0.71 0.12", "quadrupole_coupling_eQVzz/h_MHz": {"HSE06": 17.6, "DD-PBE0": 17.6, "r²SCAN": 17.3, "PBEsol": 16.9, "PBEsol on the mesh": 16.8}, "η_in_HSE06": 0.22}, {"nucleus": "⁶⁷Zn", "count": 1, "place_Å": "0.00 -1.64 -1.02", "from_the_nearest_atom_with_the_most_spin_Å": 1.93, "neighbours": "2 O at 1.91 Å, 1 N at 1.93 Å and 2 Zn at 2.75 Å", "spin_on_each_atom": {"HSE06": 0.002, "DD-PBE0": 0.003, "r²SCAN": 0.004, "PBEsol": 0.008, "PBEsol on the mesh": 0.008}, "spin_in_its_sphere_in_HSE06": {"s": -0.005, "p": -0.004, "d": 0.009}, "isotropic_a_MHz": {"HSE06": -19.8, "DD-PBE0": -19.5, "r²SCAN": -22.8, "PBEsol": -18.4, "PBEsol on the mesh": -18.5}, "axial_b_MHz": {"HSE06": -0.92, "DD-PBE0": -0.95, "r²SCAN": -1.24, "PBEsol": -1.39, "PBEsol on the mesh": -1.4}, "principal_values_in_HSE06_MHz": [-21.6, -19.1, -18.5], "axis_of_b_in_HSE06": "0.00 -0.42 0.91", "quadrupole_coupling_eQVzz/h_MHz": {"HSE06": 39.0, "DD-PBE0": 39.0, "r²SCAN": 37.7, "PBEsol": 37.2, "PBEsol on the mesh": 37.2}, "η_in_HSE06": 0.03}, {"nucleus": "¹⁷O", "count": 2, "place_Å": "3.15 0.43 -0.80", "from_the_nearest_atom_with_the_most_spin_Å": 3.28, "neighbours": "4 Zn at 1.96 to 1.99 Å", "spin_on_each_atom": {"HSE06": 0.017, "DD-PBE0": 0.017, "r²SCAN": 0.021, "PBEsol": 0.024, "PBEsol on the mesh": 0.025}, "spin_in_its_sphere_in_HSE06": {"s": 0.001, "p": 0.015}, "isotropic_a_MHz": {"HSE06": -8.26, "DD-PBE0": -8.3, "r²SCAN": -10.1, "PBEsol": -9.77, "PBEsol on the mesh": -9.34}, "core's_part_of_a_in_HSE06_MHz": 2.36, "axial_b_MHz": {"HSE06": -3.0, "DD-PBE0": -3.04, "r²SCAN": -3.62, "PBEsol": -3.75, "PBEsol on the mesh": -3.95}, "principal_values_in_HSE06_MHz": [-14.3, -5.29, -5.24], "axis_of_b_in_HSE06": "0.99 0.00 -0.16", "quadrupole_coupling_eQVzz/h_MHz": {"HSE06": -0.68, "DD-PBE0": -0.68, "r²SCAN": -0.71, "PBEsol": -0.7, "PBEsol on the mesh": -0.69}, "η_in_HSE06": 0.51}, {"nucleus": "⁶⁷Zn", "count": 1, "place_Å": "0.00 0.76 2.57", "from_the_nearest_atom_with_the_most_spin_Å": 2.68, "neighbours": "4 O at 1.92 to 2.00 Å", "spin_on_each_atom": {"HSE06": 0.001, "DD-PBE0": 0.002, "r²SCAN": 0.003, "PBEsol": 0.005, "PBEsol on the mesh": 0.005}, "spin_in_its_sphere_in_HSE06": {"s": -0.001, "p": -0.002, "d": 0.004}, "isotropic_a_MHz": {"HSE06": -5.4, "DD-PBE0": -5.31, "r²SCAN": -6.35, "PBEsol": -5.44, "PBEsol on the mesh": -5.31}, "axial_b_MHz": {"HSE06": -0.43, "DD-PBE0": -0.45, "r²SCAN": -0.58, "PBEsol": -0.73, "PBEsol on the mesh": -0.73}, "principal_values_in_HSE06_MHz": [-6.27, -5.12, -4.82], "axis_of_b_in_HSE06": "0.00 -0.71 0.71", "quadrupole_coupling_eQVzz/h_MHz": {"HSE06": 22.1, "DD-PBE0": 22.1, "r²SCAN": 21.4, "PBEsol": 20.9, "PBEsol on the mesh": 21.0}, "η_in_HSE06": 0.12}, {"nucleus": "⁶⁷Zn", "count": 2, "place_Å": "-4.82 1.34 -0.19", "from_the_nearest_atom_with_the_most_spin_Å": 5.01, "neighbours": "4 O at 1.97 to 1.99 Å", "spin_on_each_atom": {"HSE06": 0.001, "DD-PBE0": 0.001, "r²SCAN": 0.002, "PBEsol": 0.003, "PBEsol on the mesh": 0.003}, "isotropic_a_MHz": {"HSE06": 0.96, "DD-PBE0": 1.04, "r²SCAN": 1.4, "PBEsol": 2.35, "PBEsol on the mesh": 1.6}, "axial_b_MHz": {"HSE06": 0.16, "DD-PBE0": 0.17, "r²SCAN": 0.25, "PBEsol": 0.32, "PBEsol on the mesh": 0.33}, "principal_values_in_HSE06_MHz": [1.28, 0.85, 0.74], "axis_of_b_in_HSE06": "0.72 -0.57 -0.39", "quadrupole_coupling_eQVzz/h_MHz": {"HSE06": 2.55, "DD-PBE0": 2.56, "r²SCAN": 2.58, "PBEsol": 2.61, "PBEsol on the mesh": 2.58}, "η_in_HSE06": 0.65}], "agreement_between_methods": {"about": "Each is against HSE06. The overlap is 1 − Σ|s − s′|/Σ(|s| + |s′|) over all atoms, and is 1 where their spins are the same. The counts and the mean are over the shells above that have a principal value of 5 MHz or more in HSE06, and the mean is of the changes' sizes, in the principal value whose axis lies nearest to that of HSE06's largest. DD-PBE0 has nearly HSE06's share of exact exchange in this host, so their agreement is little test.", "DD-PBE0": {"overlap_of_the_atoms'_spins": 1.0, "shells_with_the_same_sign_of_a": "6 of 6", "same_strongest_shell": true, "mean_change_in_the_largest_principal_value_percent": 1}, "r²SCAN": {"overlap_of_the_atoms'_spins": 0.97, "shells_with_the_same_sign_of_a": "6 of 6", "same_strongest_shell": true, "mean_change_in_the_largest_principal_value_percent": 15}, "PBEsol": {"overlap_of_the_atoms'_spins": 0.92, "shells_with_the_same_sign_of_a": "6 of 6", "same_strongest_shell": true, "mean_change_in_the_largest_principal_value_percent": 16}}, "host_crystal": {"space_group": "P6_3mc", "primitive_cell_Å": ["3.2354 0.0000 0.0000", "-1.6177 2.8020 0.0000", "0.0000 0.0000 5.2115"], "supercell_matrix": [[2, 4, -1], [1, -3, -1], [-4, -3, -1]], "nearest_image_Å": 12.4}, "run_times": ["a rough start in PBEsol or PBEsol+U, an HSE06 relaxation, and the couplings in HSE06 and then in the three other methods, and in PBEsol on a mesh, in VASP (140 atoms): 12,724 s on 32 vCPUs (Intel Xeon)."]}